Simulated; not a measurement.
{"formula": "Cs2SrPa2O7", "space_group": "I4/mmm", "property": "refractive index and optical absorption", "method": {"name": "r²SCAN with spin–orbit coupling, by independent particles, with the shift that would give HSE06's gap without the coupling, and without excitons, local fields or phonons", "program": "dft", "known_error": "In our tests it missed 15 measured gaps of compounds of Tl, Pb or Bi by 0.4 eV on average, mostly too low, and eight refractive indices were 4% too high."}, "notes": ["Each transition is smeared by 0.1 eV, which limits how well an onset is placed.", "r²SCAN misplaces the f levels of Pa, so the transitions from or to them are unreliable.", "The remaining notes are on the crystal's structure and ground state.", "Few compounds of Pa have been made, so a missing competing phase is likelier than usual.", "Where empty 5f levels set the gap, that in r²SCAN can be far narrower than a hybrid functional's, and we haven't tested it against measurement.", "With spin–orbit coupling a gap in r²SCAN is usually too narrow, so it needn't be nearer the real one than the gap without."], "structure": {"cell": {"a": 4.405, "c": 23.839}, "sites": [["Cs", "4e", 0, 0, 0.194], ["Sr", "2a", 0, 0, 0], ["Pa", "4e", 0, 0, 0.4091], ["O", "2b", 0, 0, 0.5], ["O", "4e", 0, 0, 0.324], ["O", "8g", 0, 0.5, 0.0782]], "relaxed_in": "r²SCAN", "starting_structure": "a calculated one from the Alexandria database"}, "values": {"refractive_index_at_long_wavelengths": 1.87, "electronic_permittivity": 3.5, "refractive_index_at_589_nm": 1.9, "refractive_index_at_589_nm_by_polarisation": {"across c": 1.88, "along c": 1.94}, "birefringence_at_long_wavelengths": 0.056, "birefringence_at_589_nm": 0.058, "abbe_number": 41, "onset_of_direct_absorption_at_1_per_μm_eV": 5.12, "onset_above_band_gap_eV": 0.54, "onset_of_direct_absorption_at_10_per_μm_eV": 5.92, "direct_absorption_at_589_nm_per_μm": 0, "efficiency_of_an_ideal_solar_cell_0.5_μm_thick_by_direct_absorption_percent": 0.0}, "ground_state": {"method": "r²SCAN", "program": "dft", "energy_above_hull_meV_per_atom": 0, "magnetic_order": "none"}, "notes_on_the_results": {"notes": ["Every transition is moved up by 1.54 eV, which without the coupling would make the least direct gap 5.06 eV, as in HSE06. The coupling narrows r²SCAN's least direct gap by 0.41 eV, to 3.11 eV, which the shift makes 4.65 eV. It narrows r²SCAN's band gap by 0.48 eV, and the same change turns the 5.06 eV in HSE06 into 4.58 eV.", "Direct absorption that is under 1 per μm, but can still matter in a thick piece, begins at the least direct gap of 4.65 eV.", "The polarisations' onsets lie close together: their spread, from where one reaches 1 per μm to where all do, is 0.08 eV.", "Up to 12 eV, the mean ε₂, smoothed by 0.1 eV, has a peak of 4.7 at 10.0 eV.", "Without the coupling, by the same functional and shift, absorption would reach 1 per μm at 5.44 eV, which is 0.38 eV above its band gap of 5.06 eV; the index at 589 nm would be 1.91; the Abbe number would be 40.8; a film's efficiency would be 0.0%."]}, "run_times": {"this_property": ["r²SCAN single point (12 atoms, 49 k-points): 6 s on 4 vCPUs (Intel Xeon).", "HSE06 single point with band energies (12 atoms, 25 k-points, bands at 5 k-points): 91 s on 16 vCPUs (Intel Xeon).", "r²SCAN+SOC single point with band energies (12 atoms, 49 k-points, with a search for the band edges over many further k-points): 22 s on 16 vCPUs (Intel Xeon).", "r²SCAN+SOC single point with independent-particle optics (12 atoms, 64 k-points, 8,000-point k-mesh for the optics, 150 empty bands): 61 min on 32 vCPUs (Intel Xeon).", "r²SCAN single point with independent-particle optics (12 atoms, 64 k-points, 8,000-point k-mesh for the optics, 123 bands): 59 s on 16 vCPUs (Intel Xeon).", "r²SCAN single point with independent-particle optics (12 atoms, 100 k-points, 50-point k-mesh for the optics, 123 bands, k·p interpolation between the k-points): 64 s on 4 vCPUs (Intel Xeon).", "Together these used 34 vCPU-hours."]}}